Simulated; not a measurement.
{"formula": "Mn5Ge3", "space_group": "P6_3/mcm", "property": "magnetic moments under pressure", "method": {"name": "r²SCAN, from cells of slightly less and more volume with the shape and atoms relaxed, at 0 K", "program": "dft", "known_error": "In our tests of r²SCAN on three strongly magnetic metals, the net moment's fall with pressure was within 12% of the measured one in two of them, but three times too small in YFe₂, and in 29 crystals whose d ln m/d ln V was 1 or more, another meta-GGA found no magnetic order in half, and typically differed by a factor of two in the rest."}, "notes": ["r²SCAN can give V, Cr or Mn moments that are too large, or that the real metal lacks, and may then make it far too soft. In one test, on ten metals in which a third or more of the atoms were of those elements and had at least 1 μB, three bulk moduli were 24 to 43% below the measured ones, and the rest within 18%.", "The remaining notes are on the crystal's structure and ground state.", "r²SCAN can give a metal moments that are too large, or that the real one lacks, and can choose the wrong order.", "r²SCAN's large moments on Mn made several metals' volumes over 5% too large in our tests."], "structure": {"cell": {"a": 7.19, "c": 5.002}, "sites": [["Mn", "4d", "1/3", "2/3", 0], ["Mn", "6g", 0.2414, 0, 0.25], ["Ge", "6g", 0.6052, 0, 0.25]], "relaxed_in": "r²SCAN", "starting_structure": "a calculated one from the Materials Project"}, "values": {"log_moment_slope_with_log_volume": 0.86, "hydrostatic_bulk_modulus_GPa": 105}, "ground_state": {"method": "r²SCAN", "program": "dft", "energy_above_hull_meV_per_atom": 0, "magnetic_order": "ferromagnetic"}, "notes_on_the_results": {"notes": ["With 2% less and more volume (steps of 0.02 in ln V), and the shape and atoms relaxed, in the same magnetic order, the pressure changes by +2.21 and −1.97 GPa, which is a bulk modulus of 105 GPa. Each 1% of volume changes a by 0.32% and c by 0.35%.", "The integral of the spin density's size, which is 2.18 μB per atom, changes by −1.72% when squeezed and by +1.72% when stretched, so d ln m/d ln V is 0.86. The net moment changes by −0.244 and +0.239 μB per formula unit."]}, "run_times": {"this_property": ["r²SCAN relaxation in a fixed cell, 5 runs (16 atoms, 490 k-points, spin-polarised): from 52 s (3 steps) to 1.9 min (2 steps) on 16 vCPUs, summing to 6.6 min."]}}